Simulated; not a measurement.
{"formula": "Na2B4O7", "space_group": "P-1", "property": "relaxed structure and ground state", "method": {"name": "r²SCAN+D3", "program": "dft", "in_general": "The crystal is relaxed with density functional theory in a plane-wave PAW code, using r²SCAN+D3, with spin. That is r²SCAN, a meta-GGA functional, with the D3(BJ) correction for dispersion forces. DFT starts from a learned potential's guess (PET-MAD or PET-OMat) where that lies near the starting structure, and from the starting structure too where the guess goes far. A few collinear magnetic orders are tried wherever a moment survives, and the relaxation keeps the starting symmetry unless such an order lowers it. All this is at 0 K, for perfectly ordered crystals, without zero-point energy, spin–orbit coupling or a Hubbard U. D3 adds an attraction between pairs of atoms, whose strength goes by their elements and their numbers of neighbours. It is used with Becke–Johnson damping and without its three-body term. D4 has one, but its pair terms differ too, since they depend on charges and have other fitted numbers. In the binding between layers, chains or molecules, that difference outweighed the triples in about half of 38 crystals that we compared. For some elements the pairs' strength can change abruptly with the number of neighbours, which put steps of up to 75 meV per atom in the energies of their measured crystals as we scaled the cells. Such steps turned up with Cr, Mn, Fe, Co, Ni, Ge, Mo, Tc, Ru, Pd, In, Sn, W, Re, Tl and Pb, though seldom with some of them."}, "values": {"volume_Å3_per_atom": 10.99, "density_g_per_cm3": 2.34, "formation_energy_eV_per_atom": -2.54, "band_gap_eV": 5.29, "least_direct_gap_eV": 5.35, "magnetic_order": "none"}, "structure": {"cell": {"a": 6.481, "b": 8.54, "c": 10.385, "alpha": 93.27, "beta": 94.95, "gamma": 90.47}, "sites": [["Na", "2i", 0.033, 0.0377, 0.2671], ["Na", "2i", 0.0534, 0.5799, 0.644], ["Na", "2i", 0.3235, 0.1596, 0.4829], ["Na", "2i", 0.3901, 0.3773, 0.8849], ["B", "2i", 0.1128, 0.3244, 0.0772], ["B", "2i", 0.154, 0.7347, 0.0927], ["B", "2i", 0.1744, 0.7792, 0.4782], ["B", "2i", 0.2471, 0.7419, 0.8686], ["B", "2i", 0.3476, 0.5527, 0.3725], ["B", "2i", 0.3851, 0.8111, 0.3014], ["B", "2i", 0.4321, 0.321, 0.2313], ["B", "2i", 0.4474, 0.9519, 0.7834], ["O", "2i", 0.0272, 0.8229, 0.55], ["O", "2i", 0.022, 0.7108, 0.8359], ["O", "2i", 0.0511, 0.311, 0.9451], ["O", "2i", 0.1901, 0.7974, 0.2154], ["O", "2i", 0.1976, 0.6122, 0.4491], ["O", "2i", 0.2819, 0.9074, 0.8454], ["O", "2i", 0.301, 0.7177, 0.0079], ["O", "2i", 0.3103, 0.37, 0.1122], ["O", "2i", 0.3187, 0.8759, 0.4266], ["O", "2i", 0.3528, 0.3954, 0.35], ["O", "2i", 0.3552, 0.6388, 0.7832], ["O", "2i", 0.3997, 0.1505, 0.2469], ["O", "2i", 0.45, 0.1024, 0.7458], ["O", "2i", 0.4722, 0.6534, 0.3176]], "relaxed_in": "r²SCAN+D3", "starting_structure": "a measured one from the Crystallography Open Database", "before_relaxation": {"space_group": "P-1", "cell": {"a": 6.549, "b": 8.626, "c": 10.491, "alpha": 93.25, "beta": 94.87, "gamma": 90.84}, "sites": [["Na", "2i", 0.0229, 0.0362, 0.2725], ["Na", "2i", 0.0608, 0.5781, 0.6437], ["Na", "2i", 0.3247, 0.1606, 0.4823], ["Na", "2i", 0.3898, 0.367, 0.8875], ["B", "2i", 0.1079, 0.3192, 0.0778], ["B", "2i", 0.1555, 0.7444, 0.0909], ["B", "2i", 0.1715, 0.7778, 0.4741], ["B", "2i", 0.2507, 0.7399, 0.8685], ["B", "2i", 0.3445, 0.556, 0.3666], ["B", "2i", 0.3817, 0.8155, 0.2994], ["B", "2i", 0.4291, 0.3227, 0.2288], ["B", "2i", 0.4489, 0.9466, 0.7797], ["O", "2i", 0.0253, 0.8189, 0.5449], ["O", "2i", 0.0281, 0.7053, 0.8351], ["O", "2i", 0.049, 0.2966, 0.9473], ["O", "2i", 0.1913, 0.8067, 0.2124], ["O", "2i", 0.1965, 0.6127, 0.4443], ["O", "2i", 0.284, 0.9026, 0.8408], ["O", "2i", 0.3016, 0.7226, 0.008], ["O", "2i", 0.3049, 0.3636, 0.1101], ["O", "2i", 0.3144, 0.8756, 0.4243], ["O", "2i", 0.3513, 0.4007, 0.345], ["O", "2i", 0.3607, 0.6348, 0.7879], ["O", "2i", 0.4005, 0.1544, 0.2497], ["O", "2i", 0.4516, 0.096, 0.7425], ["O", "2i", 0.4653, 0.6584, 0.3116]]}}, "measured": ["Measured at 298 K: a = 6.549 Å, b = 8.626 Å, c = 10.491 Å, α = 93.25°, β = 94.87° and γ = 90.84° (Nishiyasu and Kyono, Journal of Mineralogical and Petrological Sciences, 2023; COD 1570775). The relaxed volume is 3.0% smaller. In the measured cell, the relaxed fractional coordinates put every atom within 0.13 Å of its measured place."], "notes_on_the_results": {"notes": ["Relaxed Na₂B₄O₇: space group P-1, 52 atoms in the primitive cell, 10.99 Å³ per atom, 2.34 g/cm³", "Neighbours: Na1 has 6 O at 2.25 to 2.80 Å [1 more O at 3.33 Å]. Na2 has 6 O at 2.26 to 2.65 Å. Na3 and Na4 have 7 O at 2.28 to 2.89 Å [more O from 3.18 Å]. B1, B2, B3, B5 and B8 have 3 O at 1.30 to 1.45 Å. B4, B6 and B7 have 4 O at 1.43 to 1.49 Å. O1 has 1 B at 1.30 Å and 3 Na (1 at 2.25, 1 at 2.28 and 1 at 2.34 Å). O2, O5, O10 and O11 have 2 B at 1.35 to 1.49 Å (117 to 124° apart) and 2 Na at 2.26 to 2.65 Å. O3, O4, O6 and O7 have 2 B at 1.35 to 1.49 Å (118 to 130° apart) and 1 Na at 2.33 to 2.41 Å. O8 and O14 have 2 B at 1.35 to 1.49 Å (114 to 124° apart) and 2 Na (1 at 2.36 to 2.46 and 1 at 2.78 to 2.89 Å). O9 has 2 B at 1.40 and 1.48 Å (113° apart) and 3 Na (1 at 2.45, 1 at 2.46 and 1 at 2.80 Å). O12 and O13 have 2 B at 1.36 to 1.49 Å (119 to 129° apart) and 2 Na at 2.54 to 2.85 Å. The shortest Na–B distance is 2.65 Å and Na–Na 2.94 Å.", "Formation energy: −2.540 eV per atom, from bcc Na (space group Im-3m), α-rhombohedral B (space group R-3m) and O₂ molecules.", "Magnetism: no moments survive from a start with parallel spins.", "Band gap (r²SCAN+D3): 5.29 eV, indirect, from the zone-boundary point k = (0, 0.5, −0.5) to Γ. The least direct gap is 5.35 eV, at Γ. Here k is in the reciprocal axes of the conventional cell."]}, "run_times": {"this_calculation": ["The learned potential PET-MAD, first guess at the structure, which DFT may not use (52 atoms): 20 s on 4 vCPUs (Intel Xeon).", "r²SCAN+D3 single point, 2 runs (52 atoms): 11 s (18 k-points, spin-polarised) and 15 s (72 k-points) on 16 vCPUs (AMD EPYC).", "r²SCAN+D3 relaxation (52 atoms, 18 k-points, 8 steps): 12 s on 16 vCPUs (AMD EPYC).", "r²SCAN+D3 single point with band energies, 2 runs (52 atoms, 18 k-points): 9 s (bands at 29 k-points) and 18 s (bands at 88 k-points) on 16 vCPUs (AMD EPYC).", "s-dftd3, D3 dispersion energies at several volumes (52 atoms): 2 s on 4 vCPUs (AMD EPYC).", "Together these used 19 vCPU-minutes."]}}